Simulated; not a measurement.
{"film": "Pt", "face": "Pt(111)", "precursor": "PtF6", "co_reactants": ["Si2H6"], "about": "A calculated cycle of thermal atomic layer deposition (ALD), in growth on one face of the film itself, so it says nothing of nucleation on another material. Its values are calculated, and use a measurement only where they say so. The precursor and the process may never have been tried, and volatility wasn't calculated. * marks an adsorbed species, (g) a gas and (s) a solid. Formulas show which atoms are joined, and no multiple bonds.", "caveat": "In rev-vdW-DF2's tests of this slab with Cl, CO and an adatom, a finer k-mesh than the energies' moved an energy of adsorption by up to 0.02 eV (1.5%), a wider cell (where the site was the same) by 0.03 eV (1.7%), and more held layers by 0.04 eV (2.7%), where the percentages are of those energies' mean size.", "series": ["Thermal ALD on Pt(111) with Si2H6, in which the metal's precursor changes", "Thermal ALD on Pt(111) from PtF6, in which the co-reactant changes", "Thermal ALD from PtF6 and Si2H6, in which the film or its face changes"], "conditions": "PtF6 at 10 Pa for 2 s, then Si2H6 at 100 Pa for 10 s, each followed by 5 s in vacuum.", "method": {"slab": "The slab was cut from the crystal at rev-vdW-DF2's lattice (a = 3.954 Å), and is 6.8 Å thick, with its lowest 50% of atoms held.", "dft": "Plane-wave PAW DFT in our DFT code. Each adsorbed fragment and each step was calculated alone on a slab about 11 to 14 Å wide. Learned potentials proposed poses and paths, and rev-vdW-DF2 gave the structures and the adsorbates' harmonic vibrations. r²SCAN+rVV10, optB88-vdW and RPBE are single points on those. optB88-vdW is close kin to rev-vdW-DF2, so their agreement shows little. RPBE has no dispersion, and can leave a molecule unbound on those structures, which acts as a false barrier to its landing, so its kinetics means little for bulky precursors.", "network": "The steps were listed by rule: the loss of each ligand, the scissions of small fragments, chosen transfers of H and of ligands, and the ways to volatile products. A step outside that list may be faster. A metal complex or silane that any of our cycles doses is taken only in the pose in which it lands, even where a step makes it on the face. Some have a form that is lower by 0.2 to about 2 eV, so such a step can be far too slow.", "rates": "Harmonic transition-state theory, on the adsorbates' own modes less a saddle's lowest, with those under 50 cm⁻¹ raised to that, and ideal gases with their full entropy. There's no tunnelling, and equivalent paths count once. Diffusion and a molecule's landing in its adsorbed state are assumed to have no barrier. An atom joins or leaves a solid, with no barrier, as a bare adatom. On a flat face a lone one usually lies well above the solid, so the last ligand may leave more easily at a real step or island. A metal atom can also do so with one of the face's O, as at a kink, and in a further run with one halogen. Either can give etching, which may or may not be real. Where DFT's layers of a compound film's own elements, or of Al or Zn, gather into islands, atoms also pass straight between those and the solids, which can speed etching as well as growth, though a step's values are a lone adatom's. Other atoms first have to leave theirs.", "simulation": "Our own mean-field rate equations, with 15 sites a nm² and nothing fitted to measurements, ran from the clean face for up to 100 cycles. Residues can go on building up for thousands, so even a growth that isn't marked as still changing may later fall, or stop. By-products never return, one with a metal, Si or B but no C or H leaves no faster than its vapour pressure in that functional allows (where it isn't also a reactant, and the calculated solids and 100 Pa of O2 can make it up; RPBE's is often many powers of ten above the others', and can give false etching), and the face keeps its structure. In a cycle, residues stay on top and block the face, and a solid that their chemical potentials favour is only noted. The precursor was also run by itself, on the steps that all its cycles on this face share, and once more with its metal's carbides, nitrides, oxides and phosphides free to grow and one atomic layer of the film within reach. Any carbon of its own can also become graphite, with no barrier, in a third such run, and in no other. In those three its own O, and its N except on a nitride, are crowded as its other fragments are. No other solid has a surface of its own, so the model can miss the growth of an oxide that ends a real window. The cycles ended sooner only where they repeated exactly, or were very slow to integrate. Any others are marked as still changing if their deposit varied by over 5% plus 0.005 atoms a nm² in the last 30, unless they swing. A swing's mean can depend on the time steps. Si or B that nothing takes up stays adsorbed, so its dose limits itself by assumption. Bare foreign adatoms that are under 1e-20 a site name no solid, unless the face also holds islands of them, or bare carbon chains.", "crowding": "A fragment's binding weakens as in DFT's layers of it, or of one with the same two or more atoms other than H, and steeply beyond the densest, which a small cell can make too sharp for a large ligand. Any other, and NH3, is raised by the layer's spreading pressure times its van der Waals footprint, and if it's volatile by at most its binding. Any attraction in DFT's layers is left out, unless single atoms gather into islands. A gas with a calculated vapour pressure counts as volatile above 1e-4 Pa, a sharp switch that can itself start or stop the growth. Only this cycle's own layers lend their curves, so another cycle on this face may crowd the same fragment differently. A molecule that may lie on top of the layer takes almost no room, so one that evaporates slowly can pile up past a layer. A metal complex's saddle is raised as its reactants are, and any other by the mean of its two sides. There are no hydrogen bonds between unlike species, so NH3 and H2O are hindered too much. In 5678 of our rev-vdW-DF2 calculations of a fragment or a saddle in a layer of another, made after this rule was chosen, the mean rise was 0.52 eV, and 0.80 eV by this rule, whose mean error was 0.50 eV (77% of the rises' mean size). 40% of those layers were of O, CO, Cl or F, and 75% on pure metals. A full layer can jam, since a step's products need their whole size in it, which can give a false lack of growth. Growth can be very sensitive to those sizes: making one residue 7% smaller cut one cycle's a hundredfold, and giving fragments that differ only in H their own sizes, in place of one, moved some onsets by over 200 K, in several functionals alike. The model also assumes that H crowds only H, that bare metal atoms crowd only each other, that a co-reactant's own O, N, halogen, Si, B, Al or Zn species crowd only each other (but for O beside a halide or oxide precursor), and that all the rest crowd each other. In DFT's layers those groups do crowd each other. The assumption stands in for a real layer's defects and for reactions on top of it, so the groups' amounts can add up to more than a real face holds. One further run has a single group."}, "checks_against_measurements": ["This model missed our pass mark against published processes (70% of each outcome right, and temperatures within 50 K, better than guessing their median and 75% in order). So did an earlier version, whose cases guided its changes. It ran at its own doses, on flat faces, and is fitted to no case, but wasn't built blind to any. Growth counted, self-limited or not, at any temperature that the paper tried, unless one foreign solid stayed favoured. The figures are rev-vdW-DF2's. Its new cases are too few for a pass. Of 6 processes that grew the metal, it grew it in 3, but all of those are just old cases with one more dose. In 6 that grew an oxide or a nitride, it grew no metal, but nothing else either. For 7 precursors, its temperatures of decomposition were a mean 219 K from the published ones (42% of the absolute temperature; +162 K with its sign), or 120 K (23%; +40 K) if their carbon can become graphite, against 85 K for guessing their median. Many of the published ones are only upper bounds, and one is disputed. On the old cases, which are no test of the changes, it grew the metal in 19 of the 24 that did (RPBE in 4, and rev-vdW-DF2 in 2 if every adsorbate crowds every other), and wrongly in 3 of the 11 that didn't. It was off by 78 K (16%; +58 K) in 18 lowest reported temperatures of growth, against 47 K for guessing, and by 267 K (50%; +255 K) in 8 of decomposition, or 126 K (24%; +37 K) with graphite, against 86 K. Temperatures outside 50 to 650 °C count as those ends, and without graphite 9 of the 15 precursors didn't decompose below 650 °C. Most of the processes that grew the metal burn the ligands of Ru, Rh or Ir, and none confirms the model's growth from a chloride, or of a silicide or an aluminide.", "The model also missed our pass mark on published processes for Co, Cu, Ni, Pt, W and four nitrides, with no silicide or aluminide among them. They were listed beforehand, but the model was then changed after runs on closely related cycles, and a few weren't calculated. In rev-vdW-DF2 it grew the metal in 13 of 15 that did (7 if every adsorbate crowds every other, and 4 in RPBE), though two of those were only a Cu precursor's own decomposition. The count stayed at 13 until more of nitrogen's steps were added, which made it 14, but that came after these results had been seen, so the gain is no test. It grew the metal in just 2 of 12 more that had been set aside as poorer tests. It grew a conducting nitride in 2 of 10 that did, and only from 450 °C. Of 28 that gave an oxide, another nitride or nothing, it wrongly grew the conductor in 11 (4 with that crowding), and nothing in 14. With O₂ or O₃ as the only co-reactant, all 12 processes of Co, Cu, Ni and W really gave oxides, but it gave the metal in 7. It was off by a mean 122 K (23% of the absolute temperature; +89 K with its sign) in 11 lowest reported temperatures of growth, most of all on the nitrides, against 79 K for guessing their median. In 11 temperatures of decomposition, many only bounds and none on Cu or Ni, it was off by 264 K (51%; +264 K), or 135 K (26%; +84 K) with graphite, against 66 K. Those figures count as 650 °C the 2 that didn't grow below that, and the 7 that didn't decompose (1 with graphite).", "Against the tabulated enthalpies of 26 whole reactions of 12 precursors (halides, carbonyls and RuO₄), for each molecule of precursor, the mean absolute error was 1.57 eV (47% of the mean size) in rev-vdW-DF2, 1.59 (47%) in r²SCAN+rVV10, 1.94 (57%) in optB88-vdW and 1.76 (52%) in RPBE. Every one was too far uphill in every method, so the methods' spread doesn't show this error. VASP repeated three of them in all but RPBE, and was a further 0.05 to 0.36 eV uphill (2% to 13% of the error). In rev-vdW-DF2, 93 differences between them of over 0.3 eV (5.1 on average) were 15% off, and 95% had the right sign. So rev-vdW-DF2 missed our pass mark (0.5 eV and 15%). For 3 that burn two precursors' ligands, the mean absolute error was 5.53 eV (8.9% of the mean size) in rev-vdW-DF2, 4.46 (7.1%) in r²SCAN+rVV10, 5.67 (9.1%) in optB88-vdW and 4.88 (7.8%) in RPBE. So rev-vdW-DF2 missed our pass mark (the same).", "Against 15 barriers of small molecules on Ru, Rh, Ir and NiAl, derived from measurements (three are those of functionals that match molecular beams, one of them RPBE), the mean absolute error was 0.41 eV (46% of the mean size) in rev-vdW-DF2, 0.50 (55%) in r²SCAN+rVV10, 0.35 (39%) in optB88-vdW and 0.16 (18%) in RPBE. On average rev-vdW-DF2 put the 7 from the gas 0.56 eV (77%) too low, the 5 splittings on the surface 0.29 eV (31%) too low and the 3 recombinations 0.28 eV (22%) too high. In rev-vdW-DF2, 29 differences between them of over 0.2 eV (0.87 on average) were 58% off, and 86% had the right sign. So rev-vdW-DF2 missed our pass mark (0.2 eV and 25%, with differences under 50% off and 85% right in sign). RPBE met it. Trends between faces are barely tested. No measured case had a halogen, a precursor or a large ligand, or was on Mo or a silicide.", "Against 9 binding energies of H, O and small molecules on Ru, Rh and Ir, derived from measurements, the mean absolute error was 0.33 eV (29% of the mean size) in rev-vdW-DF2, 0.49 (43%) in r²SCAN+rVV10, 0.33 (29%) in optB88-vdW and 0.29 (25%) in RPBE. In rev-vdW-DF2, all of them were too strong. RPBE's error is mostly that of NH₃ and two alkanes, which it binds too weakly or not at all. In rev-vdW-DF2, 7 differences between them of over 0.2 eV (0.61 on average) were 25% off, and 100% had the right sign. So rev-vdW-DF2 missed our pass mark (0.2 eV and 25%, with differences under 50% off and 85% right in sign). Trends between faces are barely tested. No measured case had a halogen, a precursor or a large ligand, or was on Mo or a compound."], "this_network": {"fragments": 29, "steps": {"with a saddle": 23, "with an estimated top": 6, "dropped, since a fragment of theirs falls apart by itself": 9, "left out for want of a value": 1}, "layers": 6, "left_out": ["PtF6* + SiH3* → PtF5* + SiH3F*"]}, "how_steps_are_given": "Each functional's list is the reaction energy and the barrier (electronic, in eV), and log10 of the rate constant per second at 200, 300 and 400 °C. All are for the bare face, and count from reactants that lie apart, so crowding changes them. A rate is the constant times each reactant's coverage, and a landing's is for one site at its dose's pressure. The bonds and the prefactor are rev-vdW-DF2's, and the prefactor goes with the electronic barrier at 300 °C. The lists of fastest steps rank only scissions, chosen transfers and desorption, and not additions or most other reverse steps, which may be faster.", "cycle": {"simulation": "rev-vdW-DF2's at 325 °C", "outcome": "self-limited growth", "its last cycle's balance for each Pt atom, to two figures, without traces but with side reactions, which an endless supply of gas can make huge": "22 PtF6(g) + 8.2 Si2H6(g) → Pt(s) + 0.1 PtF5(g) + 21 PtF4(g) + 5.6 SiF4(g) + 11 SiF2(g) + 0.054 F2(g) + 22 H2(g) + 4.7 HF(g)", "doubt": "For its gases to leave at 325 °C, the model's crowding has to weaken their binding: SiF2's by at least 1.1 eV. On a real face they may stay, or react in another way.", "route": "One closed route along that cycle's net flows, for one unit of Pt. Others run beside it, so its net reaction needn't be the balance.", "net": {"reaction": "PtF6(g) + 3/2 Si2H6(g) → Pt(s) + 3 SiF2(g) + 9/2 H2(g)", "electronic energy, and free energy at 200, 300 and 400 °C with each gas at 1 bar, in eV": {"rev-vdW-DF2": [-12.03, -15.43, -16.08, -16.72], "r²SCAN+rVV10": [-11.53, -14.94, -15.58, -16.23], "optB88-vdW": [-12.04, -15.44, -16.09, -16.73], "RPBE": [-11.41, -14.82, -15.46, -16.11]}, "agreement": "The functionals agree on the sign at 300 °C, where they differ by up to 0.63 eV, or 4% of its mean size.", "by_other_methods": {"about": "Enthalpy at 298 K, partly from measurement. The gases and the solid's free atoms are in each method, in Gaussians, with rev-vdW-DF2's vibrations. The atoms condense by their elements' measured enthalpies of sublimation (CRC Handbook, 2000), and a compound forms from its elements in rev-vdW-DF2. It has no spin–orbit coupling, whose lowering of a heavy atom would put deposition further downhill. No rate or simulation uses it. Against the tabulated enthalpies of 12 reductions of gaseous halides and oxides by H₂, the mean absolute error was 0.46 eV (20% of the mean size) in ωB97M-V, 0.55 (23%) in ωB97M(2) and 0.35 (15%) in CCSD(T). So ωB97M-V missed our pass mark (0.5 eV and 15%). On the 26 reactions by which the slabs' methods were checked, the mean absolute error was 0.72 eV (21% of the mean size) in ωB97M-V, 0.85 (25%) in ωB97M(2) and 0.32 (9.4%) in CCSD(T). On the 3 that burn ligands, the mean absolute error was 1.68 eV (2.7% of the mean size) in ωB97M-V, 1.68 (2.7%) in ωB97M(2) and 0.32 (2.1%) in CCSD(T) (on the 1 that gave a value). No scored case had Rh or Ir.", "enthalpy_at_25_°C_eV": {"CCSD(T)": -15.02, "ωB97M-V": -15.15, "ωB97M(2)": -14.39}}}, "doses": [{"dose": "PtF6", "sum": "PtF6(g) + 3/2 Si* → PtF3* + 3/2 SiF2(g)", "steps": [{"step": "PtF6(g) → PtF6*", "rev-vdW-DF2": [-3.24, 0.0, 3.7, 3.6, 3.6], "r²SCAN+rVV10": [-4.02, 0.0, 3.7, 3.6, 3.6], "optB88-vdW": [-3.43, 0.0, 3.7, 3.6, 3.6], "RPBE": [-2.19, 0.0, 3.7, 3.6, 3.6]}, {"step": "PtF6* + Si* → PtF5* + SiF*", "note": "Its top is the highest of several saddles.", "rev-vdW-DF2": [-2.73, 0.0, 13.0, 13.1, 13.1], "r²SCAN+rVV10": [-2.93, 0.02, 12.4, 12.4, 12.4], "optB88-vdW": [-2.7, 0.0, 13.0, 13.1, 13.1], "RPBE": [-2.55, 0.04, 12.2, 12.2, 12.3], "bonds_at_the_saddle": "Pt–F 1.97 Å, F–Si 2.59 Å", "log10_prefactor": 13.1}, {"step": "PtF5* → PtF4* + F*", "rev-vdW-DF2": [-0.47, 0.52, 7.6, 8.5, 9.2], "r²SCAN+rVV10": [-0.53, 0.6, 6.8, 7.9, 8.6], "optB88-vdW": [-0.47, 0.52, 7.6, 8.6, 9.2], "RPBE": [-0.43, 0.59, 6.8, 7.9, 8.7], "bonds_at_the_saddle": "Pt–F 2.41 Å", "log10_prefactor": 13.1}, {"step": "PtF4* → PtF3* + F*", "rev-vdW-DF2": [-0.02, 0.63, 6.2, 7.3, 8.2], "r²SCAN+rVV10": [0.02, 0.65, 6.0, 7.2, 8.0], "optB88-vdW": [0.05, 0.69, 5.6, 6.9, 7.8], "RPBE": [-0.09, 0.68, 5.6, 6.9, 7.8], "bonds_at_the_saddle": "Pt–F 2.40 Å", "log10_prefactor": 12.9}, {"step": "Si* + F* → SiF*", "times": "1/2", "rev-vdW-DF2": [-2.46, 0.0, 13.0, 13.0, 13.0], "r²SCAN+rVV10": [-2.59, 0.0, 12.6, 12.6, 12.6], "optB88-vdW": [-2.45, 0.0, 13.0, 13.1, 13.1], "RPBE": [-2.55, 0.0, 12.8, 12.8, 12.7], "bonds_at_the_saddle": "F–Si 2.83 Å", "log10_prefactor": 13.0}, {"step": "SiF* + F* → SiF2*", "times": "3/2", "rev-vdW-DF2": [-1.65, 0.0, 12.6, 12.5, 12.5], "r²SCAN+rVV10": [-1.62, 0.02, 12.3, 12.3, 12.3], "optB88-vdW": [-1.72, 0.0, 12.7, 12.7, 12.6], "RPBE": [-1.71, 0.02, 12.2, 12.2, 12.3], "bonds_at_the_saddle": "F–Si 2.81 Å", "log10_prefactor": 12.5}, {"step": "SiF2* → SiF2(g)", "times": "3/2", "rev-vdW-DF2": [3.31, 3.31, -17.3, -11.3, -7.2], "r²SCAN+rVV10": [3.97, 3.97, -24.3, -17.2, -12.2], "optB88-vdW": [3.28, 3.28, -16.9, -11.0, -6.9], "RPBE": [2.76, 2.76, -11.4, -6.5, -3.1], "log10_prefactor": 17.8}]}, {"dose": "Si2H6", "sum": "PtF3* + 3/2 Si2H6(g) → Pt(s) + 3/2 SiF2(g) + 9/2 H2(g) + 3/2 Si*", "steps": [{"step": "Si2H6(g) → 2 SiH* + 4 H*", "times": "3/2", "note": "No minimum was found for Si2H6*, whose pieces stand for it.", "rev-vdW-DF2": [-6.53, 0.0, 5.0, 5.0, 4.9], "r²SCAN+rVV10": [-7.69, 0.0, 5.0, 5.0, 4.9], "optB88-vdW": [-5.99, 0.0, 5.0, 5.0, 4.9], "RPBE": [-4.94, 0.0, 5.0, 5.0, 4.9]}, {"step": "PtF3* → PtF2* + F*", "rev-vdW-DF2": [0.32, 0.92, 3.0, 4.7, 5.9], "r²SCAN+rVV10": [0.26, 0.87, 3.6, 5.2, 6.3], "optB88-vdW": [0.32, 0.91, 3.2, 4.8, 6.0], "RPBE": [0.42, 1.13, 0.8, 2.9, 4.3], "bonds_at_the_saddle": "Pt–F 2.33 Å", "log10_prefactor": 12.8}, {"step": "PtF2* → PtF* + F*", "rev-vdW-DF2": [-0.01, 0.28, 10.3, 10.8, 11.2], "r²SCAN+rVV10": [0.13, 0.45, 8.5, 9.3, 9.9], "optB88-vdW": [0.04, 0.3, 10.1, 10.7, 11.1], "RPBE": [-0.24, 0.06, 12.6, 12.7, 12.8], "bonds_at_the_saddle": "Pt–F 2.04 Å", "log10_prefactor": 13.3}, {"step": "SiH* → Si* + H*", "times": "3", "rev-vdW-DF2": [-0.02, 0.78, 5.2, 6.6, 7.6], "r²SCAN+rVV10": [0.02, 0.86, 4.4, 6.0, 7.0], "optB88-vdW": [0.04, 0.8, 5.0, 6.5, 7.5], "RPBE": [0.08, 0.83, 4.7, 6.2, 7.2], "bonds_at_the_saddle": "Si–H 1.55 Å", "log10_prefactor": 13.5}, {"step": "Si* + F* → SiF*", "times": "1/2", "values": "as above"}, {"step": "SiF* + F* → SiF2*", "times": "3/2", "values": "as above"}, {"step": "SiF2* → SiF2(g)", "times": "3/2", "values": "as above"}, {"step": "PtF* + H* → Pt* + HF*", "note": "Its top is the highest of several saddles.", "rev-vdW-DF2": [0.43, 0.51, 6.8, 7.7, 8.4], "r²SCAN+rVV10": [0.52, 0.56, 6.2, 7.2, 8.0], "optB88-vdW": [0.38, 0.44, 7.4, 8.3, 8.8], "RPBE": [0.33, 0.6, 5.8, 6.9, 7.7], "bonds_at_the_saddle": "Pt–F 2.07 Å, F–H 1.43 Å", "log10_prefactor": 12.2}, {"step": "HF* + Si* → SiF* + H*", "rev-vdW-DF2": [-1.97, 0.13, 10.2, 10.2, 10.2], "r²SCAN+rVV10": [-2.29, 0.17, 9.7, 9.8, 9.9], "optB88-vdW": [-1.92, 0.15, 9.9, 10.0, 10.0], "RPBE": [-1.81, 0.32, 8.2, 8.5, 8.8], "bonds_at_the_saddle": "F–Si 2.02 Å, F–H 1.11 Å", "log10_prefactor": 11.3}, {"step": "2 H* → H2*, with no saddle by assumption", "times": "9/2", "note": "Many starts of H2* fell apart as they relaxed on the learned potential PET-MAD, so the simulation lets it split and rejoin with no saddle, beside any path that has one. DFT didn't test that.", "reaction_energy_eV": {"rev-vdW-DF2": 0.86, "r²SCAN+rVV10": 1.13, "optB88-vdW": 0.69, "RPBE": 0.65}}, {"step": "H2* → H2(g)", "times": "9/2", "rev-vdW-DF2": [0.06, 0.06, 11.6, 11.6, 11.5], "r²SCAN+rVV10": [0.08, 0.08, 11.4, 11.4, 11.3], "optB88-vdW": [0.07, 0.07, 11.5, 11.5, 11.4], "RPBE": [-0.04, 0.0, 12.7, 12.4, 12.3], "log10_prefactor": 12.1}, {"step": "Pt* → Pt(s)", "reaction_energy_eV": {"rev-vdW-DF2": -1.16, "r²SCAN+rVV10": -1.13, "optB88-vdW": -1.11, "RPBE": -1.03}}]}]}, "competing_reactions": {"fastest_steps_of_each_reactant_and_ligand": {"PtF6*": [{"step": "PtF6* + Si* → PtF5* + SiF*", "values": "as above"}, {"step": "PtF6* + H* → PtF5* + HF*", "note": "Its top isn't a converged saddle, but is held where a learned potential's was.", "rev-vdW-DF2": [-0.76, 0.47, 8.3, 9.1, 9.7], "r²SCAN+rVV10": [-0.64, 0.62, 6.7, 7.8, 8.6], "optB88-vdW": [-0.78, 0.45, 8.5, 9.3, 9.9], "RPBE": [-0.73, 0.44, 8.6, 9.4, 9.9], "log10_prefactor": 13.3}, {"step": "PtF6* → PtF5* + F*", "rev-vdW-DF2": [-0.27, 0.89, 3.9, 5.5, 6.7], "r²SCAN+rVV10": [-0.34, 0.94, 3.4, 5.1, 6.4], "optB88-vdW": [-0.25, 0.87, 4.1, 5.7, 6.9], "RPBE": [0.0, 0.94, 3.4, 5.1, 6.4], "bonds_at_the_saddle": "Pt–F 2.61 Å", "log10_prefactor": 13.4}, {"step": "PtF6* → PtF6(g)", "rev-vdW-DF2": [3.24, 3.24, -16.8, -11.0, -6.9], "r²SCAN+rVV10": [4.02, 4.02, -25.1, -17.8, -12.7], "optB88-vdW": [3.43, 3.43, -18.8, -12.6, -8.3], "RPBE": [2.19, 2.19, -5.6, -1.7, 1.0], "log10_prefactor": 17.5}]}, "the_precursor_alone": {"about": "One dose and purge of the precursor on the clean face at 400 °C, in rev-vdW-DF2's simulation.", "gases_given_off_less_taken_up_per_nm2": {"PtF6(g)": -9.5, "PtF4(g)": 8.7, "PtF5(g)": 1.8, "F2(g)": 0.99, "F(g)": 0.069}, "left_on_each_nm2": {"PtF3*": 2.5, "F*": 1.5, "PtF4*": 0.61, "PtF*": 0.083}, "doubt": "For its gases to leave at 400 °C, the model's crowding has to weaken their binding: F2's by at least 1.7 eV. On a real face they may stay, or react in another way.", "one_of_its_routes": "1/4 Pt(s) + PtF6(g) → PtF5(g) + 1/4 PtF4(g)", "steps": [{"step": "PtF6(g) → PtF6*", "values": "as above"}, {"step": "PtF6* → PtF5* + F*", "values": "as above"}, {"step": "PtF5* → PtF5(g)", "rev-vdW-DF2": [3.57, 3.57, -19.2, -12.8, -8.3], "r²SCAN+rVV10": [4.24, 4.24, -26.5, -18.8, -13.4], "optB88-vdW": [3.69, 3.69, -20.6, -13.9, -9.3], "RPBE": [2.23, 2.23, -5.0, -1.1, 1.7], "log10_prefactor": 18.6}, {"step": "Pt(s) → Pt*", "times": "1/4", "reaction_energy_eV": {"rev-vdW-DF2": 1.16, "r²SCAN+rVV10": 1.13, "optB88-vdW": 1.11, "RPBE": 1.03}}, {"step": "Pt* + F* → PtF*", "times": "1/4", "rev-vdW-DF2": [-0.92, 0.17, 10.7, 11.0, 11.2], "r²SCAN+rVV10": [-0.82, 0.13, 11.1, 11.4, 11.5], "optB88-vdW": [-0.91, 0.17, 10.7, 11.0, 11.2], "RPBE": [-1.07, 0.26, 9.8, 10.3, 10.6], "bonds_at_the_saddle": "Pt–F 4.72 Å", "log10_prefactor": 12.5}, {"step": "PtF* + F* → PtF2*", "times": "1/4", "rev-vdW-DF2": [0.01, 0.29, 9.1, 9.6, 10.0], "r²SCAN+rVV10": [-0.13, 0.33, 8.7, 9.3, 9.7], "optB88-vdW": [-0.04, 0.26, 9.4, 9.9, 10.2], "RPBE": [0.24, 0.31, 8.9, 9.5, 9.9], "bonds_at_the_saddle": "Pt–F 2.04 Å", "log10_prefactor": 12.2}, {"step": "PtF2* + F* → PtF3*", "times": "1/4", "rev-vdW-DF2": [-0.32, 0.6, 6.1, 7.2, 8.0], "r²SCAN+rVV10": [-0.26, 0.61, 6.0, 7.1, 7.9], "optB88-vdW": [-0.32, 0.59, 6.2, 7.3, 8.0], "RPBE": [-0.42, 0.71, 4.9, 6.2, 7.2], "bonds_at_the_saddle": "Pt–F 2.33 Å", "log10_prefactor": 12.5}, {"step": "PtF3* + F* → PtF4*", "times": "1/4", "rev-vdW-DF2": [0.02, 0.65, 5.4, 6.6, 7.4], "r²SCAN+rVV10": [-0.02, 0.63, 5.6, 6.8, 7.6], "optB88-vdW": [-0.05, 0.64, 5.6, 6.7, 7.6], "RPBE": [0.09, 0.77, 4.1, 5.5, 6.6], "bonds_at_the_saddle": "Pt–F 2.40 Å", "log10_prefactor": 12.3}, {"step": "PtF4* → PtF4(g)", "times": "1/4", "rev-vdW-DF2": [2.74, 2.74, -11.7, -6.8, -3.4], "r²SCAN+rVV10": [3.36, 3.36, -18.2, -12.2, -7.9], "optB88-vdW": [2.87, 2.87, -13.0, -7.9, -4.3], "RPBE": [1.48, 1.48, 1.7, 4.3, 6.1], "log10_prefactor": 17.3}]}, "by_thermodynamics": {"about": "Each reactant's most favourable overall reaction by itself or with the film, whatever its rate, among the calculated solids and this network's gases, by rev-vdW-DF2's free energy at 300 °C.", "PtF6": {"reaction": "1/2 Pt(s) + PtF6(g) → 3/2 PtF4(s)", "electronic energy, and free energy at 200, 300 and 400 °C with each gas at 1 bar, in eV": {"rev-vdW-DF2": [-2.08, -0.97, -0.75, -0.54], "r²SCAN+rVV10": [-2.85, -1.74, -1.52, -1.31], "optB88-vdW": [-2.51, -1.4, -1.18, -0.97], "RPBE": [-0.98, 0.13, 0.35, 0.56]}, "agreement": "The functionals disagree on the sign at 300 °C, where they differ by up to 1.87 eV, or 197% of its mean size."}, "Si2H6": {"reaction": "4 Pt(s) + Si2H6(g) → 2 Pt2Si(s) + 3 H2(g)", "electronic energy, and free energy at 200, 300 and 400 °C with each gas at 1 bar, in eV": {"rev-vdW-DF2": [-4.59, -5.55, -5.73, -5.91], "r²SCAN+rVV10": [-4.98, -5.95, -6.12, -6.3], "optB88-vdW": [-4.35, -5.31, -5.49, -5.67], "RPBE": [-4.37, -5.34, -5.51, -5.69]}, "agreement": "The functionals agree on the sign at 300 °C, where they differ by up to 0.63 eV, or 11% of its mean size."}}, "decomposition_in_the_gas": {"method": "Single points in Gaussian bases in our DFT code, on PBE0-D3(BJ) structures, for the single steps that a search with the learned potential OrbMol-v2 found likeliest. Saddles have transition-state theory's rates, and bonds that break without one a ceiling, from rejoining at every collision. The rates are for 10 Pa of the vapour in 100 Pa of N2, and are forward ones alone, so less is lost where the products rejoin. Surfaces, chains and routes of several steps aren't counted, and can be far faster. Against 5 measured rates of silanes' and aluminium alkyls' eliminations at high pressure, the rates were off by a mean factor of 18.1 in ωB97M-V, 19.8 in PBE0-D3(BJ) and 86.0 in r²SCAN-D4. As free-energy barriers, in ωB97M-V, 8 differences between them of over 0.2 eV (0.68 on average) were 29% off, and 100% had the right sign. So ωB97M-V missed our pass mark (tenfold, with differences under 50% off and 85% right in sign). No transition metal's rate was checked, nor the slowing at low pressure. These rates aren't in the simulation.", "PtF6": {"fastest_at_400_°C": "PtF6 → PtF5 + F", "log10 of a ceiling on the calculated channels' forward rate per second at 200, 300 and 400 °C": {"ωB97M-V": [-3.0, -0.1, 1.7], "PBE0-D3(BJ)": [-5.3, -1.9, 0.3], "r²SCAN-D4": [-11.3, -6.4, -3.2], "ωB97M(2)": [-4.5, -1.3, 0.8], "CCSD(T)": [-3.0, -0.2, 1.7]}}, "Si2H6": {"fastest_at_400_°C": "Si2H6 → SiH4 + SiH2", "doubts": ["Some of these results are doubtful; see the notes after them."], "log10 of the calculated channels' forward rate per second at 200, 300 and 400 °C": {"ωB97M-V": [-7.6, -3.8, -1.2], "PBE0-D3(BJ)": [-9.8, -5.4, -2.5], "r²SCAN-D4": [-9.9, -5.5, -2.6], "ωB97M(2)": [-8.0, -4.1, -1.5], "CCSD(T)": [-8.0, -4.1, -1.5]}, "notes_on_the_results": {"doubts": ["This molecule is one of the check's. At 327 °C and high pressure, ωB97M-V's rate for single molecules is 25 times too fast."]}}}}, "simulated_growth": {"about": "Simulated every 25 °C. Growth is the metal's atoms a nm² in the last cycle, and counts from 0.15. It's unlimited, as in chemical vapour deposition, if it's over 30 or if a dose of the precursor by itself still deposits over a quarter as much after 200 to 1,900 s of it, on the shared steps, which lack any traps or routes that this cycle's add. That deposit may then still be changing, by tenfold or more. What one reactant deposits otherwise is named at about that share, and etching is a net loss of the metal. Such rates assume an endless supply of gas. Self-limited growth needn't be saturated, since the cycle may clear the residues that stop a reactant by itself. A window is where growth is self-limited, the metal's share of the deposit is within 9 at.% of the film's, the precursor doesn't go on depositing with its residues, and no foreign solid is named. One is named only if it's favoured at the end of every dose (in unlimited growth, of the precursor's), among the elements and the incomplete set of compounds, nearly all binary, that were calculated. The face also has to hold over one atom a nm² of each of its foreign elements, even if only in whole ligands, so a solid may be favoured within a window too. Of several, the one that gains most for each of its atoms is named, though another may be more stable. Where the cycles swing, and no solid passes that test in all of them, one that passes it in over half of them is named. All four functionals put every checked deposition from a halide, a carbonyl or RuO4 too far uphill, by about half of its enthalpy's mean size, so a lack of growth, or etching, may be false even where they agree.", "doubt": "PtF4 or PtF5 leaves as fast as its vapour pressure in the model allows at 50 to 100 °C in rev-vdW-DF2; 175 and 225 to 250 °C in r²SCAN+rVV10; 125 to 175 °C in optB88-vdW. That rate is an upper bound, and the pressure can be several powers of ten off, so any etching, onset or end of growth there is unsure. Up to 400 °C the film is etched as PtF4 in only some functionals (150 and 200 to 400 °C in RPBE), so that may be their error. At 150 °C that gas's vapour pressure is about 1e-1 Pa in rev-vdW-DF2, 1e-7 Pa in r²SCAN+rVV10, 1e-4 Pa in optB88-vdW and 1e12 Pa in RPBE. Near or below the simulated amounts of SiF* and Si*, DFT's layers rebuild the face or react, so their saturation is unsure, and a real face may go on reacting. Whether rev-vdW-DF2 has a window rests on which adsorbates are assumed to crowd each other.", "rev-vdW-DF2": {"outcomes": {"50 °C": "no growth of Pt, with solid Si favoured", "75 °C": "no growth of Pt, with solid Pt2Si favoured", "100 to 125 °C": "self-limited growth", "150 to 250 °C": "no growth of Pt", "275 to 450 °C": "self-limited growth", "475 to 650 °C": "etching"}, "°C": [100, 150, 200, 250, 300, 350, 400], "Pt in a cycle": [4.5, 0.027, 0.026, 0.14, 0.71, 2.2, 4.1], "Pt from the precursor alone": [0, 0, 0, 0, 0, -4.3, -4.1], "at_75_°C_where_the_cycles_give_no_growth": {"left_on_each_nm2": {"SiF*": 10, "PtF3*": 4.5}, "most_limiting_step": "The face is still slowly filling with F, of which the doses remove less than they bring."}}, "r²SCAN+rVV10": {"outcomes": {"50 to 75 °C": "self-limited growth, with solid PtSi favoured", "100 °C": "self-limited growth, with solid Pt2Si favoured", "125 to 200 °C": "no growth of Pt, with solid Si favoured", "225 to 500 °C": "self-limited growth", "525 to 650 °C": "etching"}, "°C": [100, 150, 200, 250, 300, 350, 400], "Pt in a cycle": [4.4, 0, 0, 5.3, 5.3, 6.1, 6.9], "Pt from the precursor alone": [0, 0, 0, 0, 0, -4.1, -4.1]}, "optB88-vdW": {"outcomes": {"50 °C": "no growth of Pt, with solid Si favoured", "75 to 100 °C": "no growth of Pt, with solid PtSi favoured", "125 °C": "no growth of Pt, with solid Si favoured", "150 to 450 °C": "self-limited growth", "475 to 650 °C": "etching"}, "°C": [100, 150, 200, 250, 300, 350, 400], "Pt in a cycle": [0, 4.5, 0.48, 0.46, 0.65, 2.4, 4.6], "Pt from the precursor alone": [0, 0, 0, 0, -4.0, -4.2, -4.2], "at_125_°C_where_the_cycles_give_no_growth": {"left_on_each_nm2": {"Si*": 7.3, "SiF*": 5.5, "PtF3*": 4.6}, "most_limiting_step": "The face is still slowly filling with F, of which the doses remove less than they bring."}}, "RPBE": {"outcomes": {"50 °C": "no growth of Pt, with solid PtSi favoured", "75 to 125 °C": "no growth of Pt", "150 °C": "etching", "175 °C": "no growth of Pt", "200 to 650 °C": "etching"}, "°C": [100, 150, 200, 250, 300, 350, 400], "Pt in a cycle": [-0.013, -0.88, -0.42, -9.0, -210, -3300, -47000], "Pt from the precursor alone": [0, 0, -0.11, -10, -220, -3400, -47000], "where_the_layer_swings_from_cycle_to_cycle_so_that_the_last_ones'_mean_is_given": "50 °C", "at_175_°C_where_the_cycles_give_no_growth": {"left_on_each_nm2": {"Si*": 16}}}, "rev-vdW-DF2, if every adsorbate crowds every other": {"50 to 125 °C": "no growth of Pt, with solid Pt2Si favoured", "150 to 650 °C": "no growth of Pt, with solid Si favoured"}, "rev-vdW-DF2, if a metal atom can join or leave the film with one halogen, as at a kink": {"50 °C": "no growth of Pt, with solid Si favoured", "75 °C": "no growth of Pt, with solid Pt2Si favoured", "100 °C": "self-limited growth", "125 to 650 °C": "etching"}}, "one_simulated_cycle": {"about": "Cycle 3 of rev-vdW-DF2's simulation at 325 °C, on each nm². Only the largest amounts are given.", "doses": [{"dose": "PtF6", "gases_given_off_less_taken_up": {"PtF6(g)": -27, "PtF4(g)": 25, "SiF2(g)": 9.4, "SiF4(g)": 6.5, "PtF5(g)": 0.12, "F2(g)": 0.064}, "left_after_its_purge": {"PtF3*": 3.1, "PtF4*": 0.92, "F*": 0.54}}, {"dose": "Si2H6", "gases_given_off_less_taken_up": {"H2(g)": 26, "Si2H6(g)": -9.8, "HF(g)": 5.5, "SiF2(g)": 3.5, "SiF4(g)": 0.2, "SiH4(g)": 0.023, "SiHF3(g)": 0.016}, "left_after_its_purge": {"Si*": 16}}]}, "simulated_window_up_to_400_°C": {"rev-vdW-DF2": "100 to 125 and 275 to 400 °C", "r²SCAN+rVV10": "225 to 400 °C", "optB88-vdW": "150 to 400 °C", "RPBE": "none", "agreement": "The functionals disagree on whether there is one.", "rev-vdW-DF2, if every adsorbate crowds every other": "none", "rev-vdW-DF2, if the steps whose tops weren't found have no barrier": "100 to 125 and 275 to 400 °C", "rev-vdW-DF2, if a metal atom can join or leave the film with one halogen, as at a kink": "100 °C", "caveat": "Within rev-vdW-DF2's window, a long dose of the precursor by itself favours solid PtF5. It might go on decomposing on that solid, which the model can't show, so a real window may end far lower.", "solids_within_a_cycle": "At 325 °C rev-vdW-DF2 favours solid PtSi after Si2H6, by 1.28 eV an atom. The model keeps such atoms on top, for another dose to remove, so a real film may be less pure, or that solid.", "self-limited growth, without the window's other conditions": {"rev-vdW-DF2": "100 to 125 and 275 to 400 °C", "r²SCAN+rVV10": "50 to 100 and 225 to 400 °C", "optB88-vdW": "150 to 400 °C", "RPBE": "none"}}}